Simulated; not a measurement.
{"formula": "Ba2LaYS4", "space_group": "P2/m", "property": "band gap", "method": {"name": "HSE06, without phonons or spin–orbit coupling", "program": "dft", "known_error": "In our tests HSE06 closed several narrow gaps, of up to 0.3 eV, and an optical one of 0.75 eV. A zero can also be false where the real crystal has a lower symmetry."}, "notes": ["The calculation keeps the crystal's symmetry, so it could miss a gap that needs orbitals or charges to order, or atoms to pair."], "values": {"band_gap_eV": 0.0}, "structure": {"cell": {"a": 7.261, "b": 4.179, "c": 7.508, "beta": 108.65}, "sites": [["Ba", "1a", 0, 0, 0], ["Ba", "1e", 0.5, 0.5, 0], ["La", "1f", 0, 0.5, 0.5], ["Y", "1g", 0.5, 0, 0.5], ["S", "2m", 0.2512, 0, 0.7204], ["S", "2n", 0.2718, 0.5, 0.285]], "relaxed_in": "r²SCAN+rVV10", "starting_structure": "a calculated one from the Alexandria database"}, "ground_state": {"method": "r²SCAN+rVV10", "program": "dft", "energy_above_hull_meV_per_atom": 29, "band_gap_eV": 0.0, "magnetic_order": "none"}, "run_times": {"this_property": ["HSE06 single point with band energies (8 atoms, 80 k-points, bands at 10 k-points): 22 s on 16 vCPUs (AMD EPYC)."]}}